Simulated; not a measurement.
{"material": "amorphous Sb₃₉Ge₂₂Te₃₉", "family": "selector and phase-change alloys", "design": {"base": "Ge", "second": "Te", "second_percent": 39, "third": "Sb", "third_percent": 39, "fourth": null, "fourth_percent": 0}, "nominal_atomic_percent": {"Ge": 22.0, "Sb": 39.0, "Te": 39.0}, "method": "One cell of this glass, which learned potentials quenched from the melt and DFT then relaxed. One cell's values scatter about the glass's. The melts were cooled under a load, which was chosen to bring six trial glasses near their measured densities. So fast a quench leaves more disorder than a real glass has, and the composition may really crystallise or unmix. The cells were relaxed in r²SCAN+rVV10 at one k-point, without spin, first by VASP and then more tightly by our DFT code, which moved this cell's atoms by up to 0.18 Å. The density, the neighbours, the spectrum and HSE06's levels are our DFT code's, of the cells as it left them. The moduli, the formation energy and any dielectric constant are VASP's, of the cells as VASP had left them. A cell counts as relaxed if no force is over 0.15 eV/Å. A learned potential proposes how the ions follow a strain or a field, and directions in which it slides are pinned. That can leave one cell's modulus a fifth too high. The moduli are Voigt's averages, an upper bound. Neighbours are counted within 0.4 Å of the sum of their covalent radii but not across four-membered rings, and their means are over the atoms. The mean bond length averages each kind of bond's median. The formation energy is from the elements' crystals and molecules, whose runs had their own cutoff and k-meshes, with no correction. The electrons' responses are plain r²SCAN's. The spectrum is our DFT code's, of independent electrons on a 2×2×2 mesh, with the empty bands raised by HSE06's shift. Tauc's line is fitted where α is 100,000 to 400,000 per cm. The index is at 1550 nm, from that spectrum alone. The index leaves out the defects' absorption, below the Tauc gap or under 0.25 eV in r²SCAN. A nearly gapless cell's index can be a fifth from the others'. In plain r²SCAN this cell's gap is 0.27 eV at Γ, but 0.14 eV on the spectrum's mesh, so a gap at Γ overstates its band gap.", "check_against_measurements": {"summary": "Against measurements on chalcogenide films and glasses, this method's mean error, and its root-mean-square error in a change, were: density 3% low and 4% (32 cases, and 1 with no value); Young's modulus 14% low and 20% (32 cases); index 7% high and 11% (18 cases); dielectric constant κ 4% high and 24% (8 cases, and 2 with no value); Tauc gap 22% low and 29% (27 cases). Over amorphous materials of all sorts, they were 1% high and 2% for 50 bond lengths, and 1% high and 13% for 53 coordination numbers. Between like materials the Tauc gap did no better than predicting no change. There were too few cases to judge dielectric constant κ. No formation energy or thermal conductivity was compared. The check didn't have our DFT code's relaxation, spectra and levels, so the errors with those are untested.", "properties": {"density": {"bar": "met", "least_change_taken_as_resolved": "10%"}, "Young's modulus": {"bar": "missed, with an error in a change of 20%, against a bar of 13% and 44% for predicting no change", "least_change_taken_as_resolved": "22%"}, "refractive index": {"bar": "missed, with an error in a change of 11%, against a bar of 3.5% and 22% for predicting no change", "least_change_taken_as_resolved": "13%"}, "mean bond length": {"bar": "missed, with an error in a change of 2.7% among films, against a bar of 2% and 22% for predicting no change", "least_change_taken_as_resolved": "4%"}, "mean coordination number": {"bar": "missed, with an error in a change of 13% (15% among films), against a bar of 10% and 69% for predicting no change", "least_change_taken_as_resolved": "17%"}}, "failed": {"Tauc gap, between like materials": "an error in a change of 29%, against a bar of 9% and 24% for predicting no change"}}, "atoms_in_the_cell": {"Ge": 22, "Sb": 40, "Te": 40}, "density_g_per_cm3": 5.831, "youngs_modulus_gpa": null, "mean_coordination": 2.98, "mean_bond_length_angstrom": 2.787, "formation_energy_ev_per_atom": 0.065, "refractive_index": 4.999, "tauc_gap_ev": 0.426, "bulk_modulus_gpa": null, "shear_modulus_gpa": null, "hse06_gap_between_levels_at_gamma_ev": 0.434, "failures": ["It gave no response to a field. As VASP had left it, its gap in r²SCAN is under 0.25 eV, which is too narrow for a finite field."], "structure_from_the_learned_potential": {"cubic_cell_side_angstrom": 14.756, "positions_angstrom": {"Ge": [[14.232, 9.891, 13.757], [7.183, 7.894, 3.59], [1.957, 11.768, 2.331], [2.973, 0.943, 1.702], [1.799, 5.646, 11.552], [5.855, 10.883, 9.277], [7.712, 10.163, 2.725], [14.164, 3.14, 13.621], [2.231, 8.116, 7.253], [12.927, 7.182, 0.849], [0.118, 5.464, 13.328], [10.451, 3.231, 4.07], [0.77, 7.56, 3.999], [1.071, 0.163, 0.228], [4.849, 2.707, 4.773], [10.209, 9.691, 3.023], [1.472, 3.986, 9.751], [2.087, 7.975, 1.771], [11.051, 0.896, 4.678], [10.381, 6.753, 5.216], [1.094, 11.398, 12.793], [6.033, 3.02, 14.175]], "Sb": [[9.052, 6.443, 2.406], [2.486, 10.069, 10.996], [11.822, 11.898, 3.254], [3.074, 3.384, 2.858], [8.353, 8.988, 9.26], [13.396, 7.606, 12.66], [12.509, 10.069, 10.338], [5.115, 3.064, 10.436], [3.661, 4.344, 8.274], [8.012, 3.767, 2.978], [13.722, 1.985, 1.259], [13.187, 12.412, 6.379], [9.784, 3.578, 10.03], [12.594, 13.97, 8.73], [14.199, 5.259, 8.53], [6.127, 13.796, 2.897], [4.792, 6.842, 4.231], [7.324, 13.999, 12.122], [12.677, 4.243, 2.883], [7.084, 6.39, 9.01], [12.251, 5.084, 10.708], [13.199, 12.891, 0.922], [8.768, 13.075, 5.975], [6.049, 9.362, 13.237], [6.161, 11.227, 0.772], [4.217, 6.003, 12.607], [14.592, 3.16, 4.826], [11.071, 7.721, 9.492], [12.074, 11.443, 13.44], [10.343, 2.281, 12.588], [3.985, 0.42, 10.602], [10.705, 10.931, 6.484], [9.781, 7.211, 13.273], [9.71, 13.804, 3.316], [14.395, 10.332, 7.976], [13.06, 2.951, 7.232], [1.22, 1.385, 10.474], [5.156, 14.729, 7.997], [0.595, 7.799, 10.414], [1.556, 12.183, 9.225]], "Te": [[13.602, 0.495, 4.249], [4.597, 7.227, 10.048], [8.727, 9.828, 11.942], [3.833, 11.88, 7.568], [3.401, 13.985, 3.712], [12.841, 7.303, 3.661], [5.186, 0.616, 0.335], [1.936, 2.234, 13.418], [6.606, 11.481, 4.764], [7.103, 2.227, 8.671], [8.279, 8.179, 5.967], [12.179, 7.867, 6.927], [10.496, 0.608, 7.293], [2.717, 12.566, 14.498], [10.326, 4.348, 6.435], [7.397, 6.808, 0.016], [6.895, 0.997, 4.859], [4.832, 8.306, 6.635], [3.167, 2.022, 6.676], [7.351, 13.116, 9.15], [5.039, 11.7, 11.744], [10.459, 11.668, 9.24], [11.57, 0.395, 0.511], [3.231, 8.358, 13.858], [11.304, 5.066, 0.046], [13.008, 2.202, 11.42], [6.226, 4.774, 5.605], [4.939, 4.719, 1.277], [8.445, 2.437, 0.484], [1.218, 9.816, 5.326], [0.205, 0.673, 7.82], [14.127, 13.154, 11.911], [10.861, 9.211, 0.453], [10.073, 14.472, 11.452], [8.416, 12.673, 14.39], [0.722, 5.45, 1.094], [8.06, 5.284, 11.467], [14.706, 9.708, 1.54], [3.904, 9.977, 2.735], [1.589, 5.829, 5.821]]}}, "structure_relaxed_by_dft": {"cubic_cell_side_angstrom": 14.881, "positions_angstrom": {"Ge": [[14.247, 9.944, 14.011], [7.279, 7.916, 3.583], [1.834, 11.764, 2.582], [3.0, 0.886, 1.752], [1.697, 5.619, 11.682], [5.725, 11.477, 9.708], [7.839, 10.226, 2.819], [14.384, 3.062, 13.619], [2.151, 7.957, 7.304], [12.774, 7.299, 0.724], [0.049, 5.46, 13.487], [10.495, 3.218, 4.051], [0.947, 7.372, 3.985], [1.154, 0.119, 0.144], [4.96, 2.726, 4.84], [10.318, 9.686, 3.115], [1.433, 3.975, 9.827], [1.926, 7.994, 1.683], [11.14, 0.86, 4.725], [10.666, 7.046, 5.075], [1.021, 11.452, 13.129], [6.075, 2.978, 14.294]], "Sb": [[9.051, 6.414, 2.208], [2.445, 10.129, 11.324], [11.795, 11.979, 3.407], [3.19, 3.338, 2.904], [7.67, 9.679, 9.124], [13.508, 7.662, 12.802], [12.664, 10.012, 10.424], [5.315, 3.236, 10.494], [3.665, 4.473, 8.426], [8.039, 3.755, 2.839], [13.961, 1.84, 1.1], [13.324, 12.436, 6.59], [10.157, 3.846, 10.014], [12.801, 14.176, 8.814], [14.421, 5.348, 8.399], [6.234, 13.919, 3.028], [4.898, 6.86, 4.234], [7.509, 14.302, 12.501], [12.798, 4.026, 2.815], [6.642, 7.022, 8.509], [12.394, 5.631, 10.481], [13.125, 12.967, 1.074], [8.83, 13.198, 6.236], [6.134, 9.497, 13.364], [6.413, 11.344, 0.778], [4.151, 5.922, 12.704], [14.647, 2.978, 4.778], [11.099, 7.9, 9.202], [12.105, 11.531, 13.696], [10.672, 2.549, 12.586], [4.151, 0.631, 10.629], [10.765, 11.102, 6.881], [9.738, 7.012, 13.113], [9.682, 13.839, 3.52], [14.581, 10.418, 8.24], [13.174, 3.029, 7.237], [1.342, 1.298, 10.445], [5.344, 0.21, 8.034], [0.595, 7.893, 10.634], [1.465, 12.277, 9.646]], "Te": [[13.671, 0.328, 4.284], [4.258, 7.168, 10.149], [8.584, 9.716, 11.802], [3.804, 11.989, 7.956], [3.473, 13.996, 3.751], [13.141, 6.791, 3.536], [5.2, 0.582, 0.357], [2.038, 2.203, 13.47], [6.68, 11.556, 4.844], [7.209, 2.366, 8.606], [8.414, 8.197, 5.982], [12.569, 7.949, 6.815], [10.651, 0.624, 7.383], [2.6, 12.582, 0.026], [10.633, 4.554, 6.312], [7.421, 6.765, 14.755], [6.988, 1.028, 4.956], [4.8, 8.508, 6.589], [3.33, 2.03, 6.787], [7.469, 13.458, 9.578], [5.007, 11.969, 12.196], [10.695, 11.902, 9.601], [11.614, 0.422, 0.574], [3.425, 8.249, 14.246], [11.294, 5.136, 14.842], [13.235, 2.206, 11.428], [6.365, 4.817, 5.569], [5.047, 4.68, 1.313], [8.562, 2.512, 0.331], [1.106, 9.58, 5.351], [0.311, 0.698, 7.789], [14.257, 13.261, 12.24], [10.768, 9.237, 0.491], [10.172, 14.806, 11.644], [8.659, 12.698, 14.514], [0.929, 5.404, 1.024], [8.194, 5.559, 11.062], [14.695, 9.723, 1.667], [3.834, 9.937, 2.575], [1.849, 5.679, 5.785]]}}, "structure_as_vasp_had_left_it": {"cubic_cell_side_angstrom": 14.885, "positions_angstrom": {"Ge": [[14.271, 9.957, 13.98], [7.274, 7.906, 3.596], [1.881, 11.773, 2.549], [2.984, 0.887, 1.746], [1.705, 5.616, 11.665], [5.746, 11.427, 9.673], [7.824, 10.214, 2.814], [14.383, 3.087, 13.63], [2.199, 8.01, 7.339], [12.795, 7.316, 0.721], [0.069, 5.482, 13.487], [10.467, 3.202, 4.046], [0.955, 7.422, 4.017], [1.126, 0.103, 0.139], [4.967, 2.706, 4.844], [10.305, 9.668, 3.101], [1.422, 3.962, 9.822], [1.971, 8.01, 1.697], [11.139, 0.849, 4.724], [10.675, 7.045, 5.068], [1.047, 11.462, 13.088], [6.037, 3.009, 14.289]], "Sb": [[9.056, 6.401, 2.227], [2.45, 10.149, 11.25], [11.814, 11.958, 3.406], [3.178, 3.342, 2.922], [7.73, 9.631, 9.138], [13.508, 7.668, 12.783], [12.669, 10.021, 10.428], [5.29, 3.214, 10.521], [3.662, 4.456, 8.42], [8.0, 3.747, 2.834], [13.947, 1.871, 1.119], [13.299, 12.458, 6.578], [10.13, 3.838, 10.054], [12.787, 14.182, 8.833], [14.408, 5.36, 8.406], [6.248, 13.912, 3.018], [4.893, 6.851, 4.272], [7.513, 14.29, 12.512], [12.763, 4.04, 2.81], [6.721, 6.95, 8.585], [12.375, 5.629, 10.503], [13.147, 12.973, 1.07], [8.822, 13.192, 6.239], [6.101, 9.47, 13.365], [6.38, 11.333, 0.783], [4.14, 5.917, 12.747], [14.633, 3.011, 4.779], [11.089, 7.907, 9.212], [12.131, 11.563, 13.662], [10.678, 2.548, 12.64], [4.144, 0.598, 10.654], [10.753, 11.091, 6.896], [9.728, 7.07, 13.136], [9.691, 13.818, 3.514], [14.572, 10.414, 8.196], [13.161, 3.022, 7.247], [1.328, 1.286, 10.467], [5.342, 0.181, 8.051], [0.596, 7.884, 10.582], [1.474, 12.305, 9.564]], "Te": [[13.683, 0.348, 4.272], [4.316, 7.145, 10.178], [8.602, 9.739, 11.833], [3.823, 11.969, 7.904], [3.482, 13.996, 3.747], [13.15, 6.82, 3.54], [5.214, 0.602, 0.378], [2.033, 2.206, 13.48], [6.671, 11.55, 4.845], [7.213, 2.346, 8.654], [8.425, 8.2, 5.988], [12.58, 7.93, 6.827], [10.635, 0.625, 7.388], [2.638, 12.591, 14.864], [10.628, 4.547, 6.306], [7.408, 6.785, 14.782], [7.002, 1.01, 4.974], [4.858, 8.482, 6.637], [3.321, 2.018, 6.786], [7.472, 13.434, 9.553], [5.004, 11.942, 12.157], [10.694, 11.921, 9.616], [11.621, 0.422, 0.561], [3.299, 8.303, 14.131], [11.288, 5.154, 14.865], [13.238, 2.239, 11.426], [6.389, 4.792, 5.572], [5.039, 4.71, 1.34], [8.54, 2.526, 0.29], [1.165, 9.648, 5.373], [0.301, 0.7, 7.8], [14.273, 13.278, 12.209], [10.783, 9.254, 0.472], [10.174, 14.811, 11.656], [8.656, 12.69, 14.528], [0.935, 5.424, 1.034], [8.159, 5.544, 11.119], [14.729, 9.726, 1.635], [3.883, 9.934, 2.6], [1.827, 5.72, 5.843]]}}, "notes_on_the_results": {"why_null": "Values of youngs_modulus_gpa, bulk_modulus_gpa and shear_modulus_gpa that aren't known to be sound are left out."}, "run_times": ["melt and quench on a learned NEP in LAMMPS, and an anneal on PET-MAD-S 1.6, 6 runs (98 to 102 atoms): 1,217 to 1,682 s each on 4 vCPUs (AMD EPYC).", "r²SCAN+rVV10 relaxation in our DFT code, 6 runs (98 to 102 atoms): 62 to 349 s each on 8 vCPUs (AMD EPYC, Intel Xeon).", "r²SCAN optical spectrum and HSE06 levels in our DFT code, 6 runs (98 to 102 atoms): 112 to 158 s each on 16 vCPUs (AMD EPYC)."]}